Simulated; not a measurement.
{"formula": "NH4RbBr2", "space_group": "I4_1/amd", "property": "Bader charges", "method": {"name": "r²SCAN, with Bader's analysis of the density", "program": "our DFT code", "known_error": "In our tests on over 100 crystals, our DFT code's and VASP's mean charges of an element differed by 0.01 e in the median, and by about 0.3 e at most, in perchlorates, where our DFT code's match a calculation with all the electrons."}, "notes": ["A Bader charge is not an oxidation state: in a salt it's usually smaller, and in an alloy it also counts how the atoms share the space.", "Our own script averages the atoms' charges, and gives any maximum of the density on a bond between two like atoms of a non-metal or metalloid to those atoms.", "The remaining notes are on the crystal's structure and ground state.", "The gap in r²SCAN is typically 20 to 30% too narrow, by our tests."], "values": {"mean_charges_e": {"Rb": 0.85, "N": -1.13, "H": 0.48, "Br": -0.82}, "mean_basin_volumes_Å3": {"Rb": 30.4, "N": 15.6, "H": 3.6, "Br": 48.8}}, "structure": {"origin_choice": 2, "cell": {"a": 6.838, "c": 13.892}, "sites": [["Rb", "4a", 0, 0.75, 0.125], ["N", "4b", 0, 0.25, 0.375], ["H", "16h", 0, 0.1267, 0.4168], ["Br", "8e", 0, 0.25, 0.1309]], "relaxed_in": "r²SCAN", "starting_structure": "a calculated one from the Alexandria database"}, "ground_state": {"method": "r²SCAN", "program": "our DFT code", "energy_above_hull_meV_per_atom": 24, "magnetic_order": "none"}, "notes_on_the_results": {"notes": ["The basins leave out 3% of the cell, where the density is under 0.001 electrons per bohr³."]}, "run_times": {"this_property": ["Our DFT code, r²SCAN single point with Bader charges (16 atoms, 147 k-points): 6 s on 4 vCPUs (AMD EPYC)."]}}